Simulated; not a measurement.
{"formula": "Sr2Cu3O5", "space_group": "Immm", "property": "magnetic ground state among collinear orders", "method": {"name": "r²SCAN", "program": "dft", "known_error": "On insulators without a U in our tests, it told rightly whether a magnet has a net moment or is an antiferromagnet in 124 of 135, missed measured ordered moments by 0.4 μB on average, and gave an order to 9 of 22 that really have none."}, "notes": ["The moments are spins alone, and a site's is that within a sphere whose radius is about 0.4 of its atom's shortest bond.", "A label such as Cu1 counts that element's sites, in the structure's order.", "A real form can lie above another if it is made at high pressure or temperature. DFT can also misrank two forms, as r²SCAN puts rutile above anatase, and hcp Co above bcc."], "caution": "Some of these results are doubtful; see the notes after them.", "structure": {"cell": {"a": 3.409, "b": 3.902, "c": 18.587}, "sites": [["Sr", "4i", 0, 0, 0.3941], ["Cu", "2a", 0, 0, 0], ["Cu", "4i", 0, 0, 0.2112], ["O", "2d", 0.5, 0, 0.5], ["O", "4i", 0, 0, 0.1039], ["O", "4j", 0.5, 0, 0.2823]], "relaxed_in": "r²SCAN", "starting_structure": "a calculated one from the Materials Project"}, "values": {"magnetic_order": "antiferromagnetic", "kind_of_order_is_decided_in_this_method": true, "net_moment_μB_per_formula_unit": 0.0, "site_moments_μB": {"Cu1": [0.44, -0.44], "Cu2": [0.52, -0.52]}, "list_of_orders": [{"order": "the ground state's order (spins opposed in half of the Cu2–Cu2 pairs at 2.94 Å, all of the Cu1–Cu1 pairs at 3.42 Å, all at 3.93 Å, all of the Cu1–Cu2 pairs at 3.93 Å and all of the Cu2–Cu2 pairs at 3.93 Å)", "energy_meV_per_magnetic_atom": -72}, {"order": "spins opposed in half of the Cu2–Cu2 pairs at 2.94 Å, none of the Cu1–Cu1 pairs at 3.42 Å, all at 3.93 Å, all of the Cu1–Cu2 pairs at 3.93 Å and all of the Cu2–Cu2 pairs at 3.93 Å", "energy_meV_per_magnetic_atom": -71}, {"order": "parallel spins (0.5 μB on only 2/3 of the Cu)", "energy_meV_per_magnetic_atom": 0}]}, "ground_state": {"method": "r²SCAN", "program": "dft", "energy_above_hull_meV_per_atom": 46}, "notes_on_the_results": {"notes": ["By their coarse meshes of k-points, the list's energies can be several meV off.", "Another structure of this formula, one from the Materials Project in space group Cmmm, lies 38 meV per atom below the crystal.", "Spins are opposed in half of the Cu2–Cu2 pairs at 2.96 Å and in all of the Cu1–Cu1 pairs at 3.41 Å. The pairs that O bridges at over 140° are Cu–O–Cu at 3.90 Å (173 to 180°) and 3.93 Å (180°), all opposed.", "This is the lowest state found from 12 collinear starts. The list's distances and energies, per Cu, are from rougher runs with fewer k-points, on the structure relaxed from parallel spins. With the two compared states relaxed and with the full k-points, this state lies 79 meV per Cu below parallel spins. The list leaves out further states, from +4.8 up. In the list, the state at 0 is a metal.", "Without a U, the gap in r²SCAN of a compound with moments on an open d shell can be several times too narrow."]}}